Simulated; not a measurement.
{"formula": "Ca2FeAlO5", "space_group": "Ima2", "property": "lattice thermal conductivity", "of": {"temperature_K": 600}, "method": {"name": "the phonons' Boltzmann equation with three-phonon, four-phonon and isotope scattering but none by spins, and wave-like tunnelling between branches, on forces from r²SCAN+U", "program": "The DFT code, phono3py 4.13 and FourPhonon 1.3, with our own scripts for the force constants", "known_error": "In our tests near 300 K, some in PBEsol, crystals that were too anharmonic for this method or had imaginary modes came out at 0.3 to 4 times the measured value."}, "notes": ["The crystal is taken as perfectly ordered, and any mixing of its elements on one kind of site, as in a solid solution, would usually lower the conductivity, and greatly if their masses differ widely.", "The forces are those of the antiferromagnetic state that was calculated, at 0 K. Heat that the spins carry is left out, and so is their scattering of phonons. That scattering would lower the lattice's part, above all where the spins are disordered. In our test at 300 K, MnF₂, MnO and MnTe, and NiO and Fe₂O₃ with a U, came out at 0.7 to 1.4 times their measured conductivities, but Cr₂O₃ at 3.4 times.", "An element's sites are numbered in the order in which the structure lists them.", "Wavevectors q are in the reciprocal axes of the conventional cell. After ≡ comes the shortest equivalent one.", "The remaining notes are on the crystal's structure and ground state.", "In our tests on oxides, the gap in r²SCAN with a U missed measured ones by 0.5 eV on average, and was about as often too wide as too narrow.", "r²SCAN+U can choose the wrong magnetic order, or give one to a crystal that really has none."], "caution": "Some of these results are doubtful; see the notes after them.", "values": {"conductivity_W_per_m_K": null}, "structure": {"cell": {"a": 14.342, "b": 5.625, "c": 5.359}, "sites": [["Ca", "8c", 0.1095, 0.0306, 0], ["Fe", "4a", 0, 0, 0.4899], ["Al", "4b", 0.25, 0.5757, 0.0312], ["O", "4b", 0.25, 0.6495, 0.3596], ["O", "8c", 0.0149, 0.7462, 0.2416], ["O", "8c", 0.1463, 0.0724, 0.4633]], "relaxed_in": "r²SCAN+U (U = 2.5 eV on Fe)", "starting_structure": "a calculated one from the Materials Project"}, "ground_state": {"method": "r²SCAN+U", "program": "dft", "energy_above_hull_meV_per_atom": 0, "magnetic_order": "antiferromagnetic"}, "notes_on_the_results": {"notes": ["The conductivity isn't settled, since at 600 K the calculated widths of its phonons are on average 9.7% of their frequencies, and we trust this perturbation theory only up to 8%. The fitted force constants give no imaginary phonon.", "The solution itself came to 1.98 W/(m K), as a mean over directions. That and the figures below may be far off, and count as no values. In our tests, crystals that were too anharmonic mostly came out at 0.4 to 0.9 times their measured conductivities, but CuI at 4 times. The force constants were fitted to the forces in 78 randomly displaced supercells, with Born charges found by perturbation theory with PBEsol+U, on the crystal as relaxed in that, with a U of 3.5 eV on Fe.", "By direction, the solution came to 1.69 W/(m K) along a, 1.95 along b and 2.31 along c.", "The heat capacity is 3.19 MJ/(m³ K). In displacements as large as classical thermal motion's, the cubic forces are 22% of the harmonic ones. The strongest bonds set that figure, which says little of a loosely held atom. Over all the modes, most of which carry little heat, the phonons' widths are on average 9.7% of their frequencies. Four-phonon collisions make 21% of the scattering of those that carry the heat.", "Half of the heat is carried by phonons below 95 cm⁻¹, and nine tenths below 567, in a spectrum that reaches 878. Half is carried by free paths of over 1.6 nm, in modes that hold 1.2% of the heat capacity. Half is carried by phonons that are faster than 3.5 km/s, and half by those that live longer than 0.51 ps. These medians follow whichever modes still carry the heat, so more scattering can raise them.", "By frequency, in steps of 100 cm⁻¹ from zero, the shares of the heat are 51, 12, 8, 7, 7, 8, 2 and 2%, with 3% above 800. By branch, counted from the lowest at each wavevector, the first 6 carry 16, 23, 14, 2, 1 and 1%, and the other 48 together 43%.", "These are the 8 modes with the largest shares of the heat on this mesh of 378 wavevectors, each with its number of equivalent wavevectors, its frequency, speed and lifetime, and their joint share: branch 3 at q = (0, 1/7, 0), ×2, 69 cm⁻¹, 7.7 km/s, 2.6 ps, 3.4%; branch 2 at q = (1/3, 1/7, 1/9), ×8, 60 cm⁻¹, 4.3 km/s, 2.7 ps, 3.1%; branch 2 at q = (1/3, 0, 0), ×2, 36 cm⁻¹, 4.5 km/s, 7.0 ps, 2.9%; branch 2 at q = (0, 1/7, 0), ×2, 40 cm⁻¹, 4.5 km/s, 6.0 ps, 2.7%; branch 3 at q = (0, 1/7, 1/9), ×4, 86 cm⁻¹, 7.5 km/s, 1.4 ps, 2.7%; branch 2 at q = (0, 1/7, 1/9), ×4, 50 cm⁻¹, 4.3 km/s, 4.0 ps, 2.6%; branch 3 at q = (1/3, 0, 0), ×2, 57 cm⁻¹, 7.2 km/s, 2.5 ps, 2.5%; branch 1 at q = (0, 0, 1/9), ×2, 29 cm⁻¹, 4.2 km/s, 8.5 ps, 2.5%. The modes nearest Γ also stand for the longer waves that the mesh misses, so their shares, and those of the lowest frequencies, depend on the mesh. The four-phonon rates are sampled at random, so the lifetime and share of a mode that is scattered mostly that way can be far off.", "It would be 14% higher without four-phonon scattering, the same with one isotope of each element, and the same by relaxation times, which treat every collision as resisting the flow. Tunnelling between modes gives 52% of it, or 1.0 W/(m K), which is left out of the shares of the heat above. Our own correction for the longest sound waves, which phono3py's mesh samples poorly, gives 7% of the conductivity. In grains of 100 nm, whose walls scatter every phonon, it is 1.90 W/(m K), or 96% as much. That includes 1.0 W/(m K) of tunnelling, which was calculated again with the walls' scattering added to the modes' widths. Of the heat in those grains, tunnelling aside, half is carried below 121 cm⁻¹ and nine tenths below 575, and the lowest three branches carry 49%. With tunnelling, the conductivity within such a grain is 1.62 W/(m K) along a, 1.86 along b and 2.24 along c. Tunnelling isn't calculated again for the mean values without four-phonon scattering and with one isotope of each element, but is held at 1.0 W/(m K).", "By the fitted force constants, the lowest optical mode at Γ is 75 cm⁻¹, with 78% of its kinetic energy on O (73% on O2) and 22% on Ca; and the lowest mode of the waves that double the cell, at the zone-boundary point q = (0, 0, 1) ≡ (1, 0, 0), is 73 cm⁻¹, moving the atoms mostly along c, with 53% of its kinetic energy on Ca, 29% on Fe and 18% on O (17% on O2). A mode can be low because its atoms are heavy, so these shares needn't show which atom is held most loosely.", "At 600 K its phonons are strongly damped. Heat then also shifts their frequencies, which is left out, and can change the value by a third or more.", "A separate calculation of its harmonic spectrum, by frozen waves, found no imaginary mode at its own wavevectors."]}, "run_times": {"this_property": ["Drawing of randomly displaced supercells: 2 s on 4 vCPUs (AMD EPYC).", "r²SCAN+U single point, 82 runs (spin-polarised): from 6 s (54 atoms, 4 k-points) to 64 s (90 atoms, 9 k-points) on 16 vCPUs (AMD EPYC), summing to 29 min.", "PBEsol+U single point, 2 runs (18 atoms, spin-polarised): 13 s (48 k-points) and 65 s (200 k-points) on 4 vCPUs.", "PBEsol+U relaxation (18 atoms, 48 k-points, spin-polarised, 5 steps): 46 s on 4 vCPUs (Intel Xeon Platinum 8259CL).", "PBEsol+U single point with band energies, 3 runs (18 atoms, 200 k-points, spin-polarised): from 40 s (bands at 44 k-points) to 1.9 min (bands at 90 k-points) on 4 vCPUs, summing to 3.6 min.", "PBEsol+U DFPT permittivity and Born charges with their ground state (18 atoms, 75 k-points, further k-points of its own for the field's response, spin-polarised): 82 s on 16 vCPUs (AMD EPYC).", "phono3py and FourPhonon, phonon Boltzmann transport with three-phonon scattering and randomly sampled four-phonon processes, after a fit of force constants to given forces (18 atoms, 378 three-phonon q-points): 5.0 min on 16 vCPUs (AMD EPYC).", "Together these used 9.8 vCPU-hours."]}}